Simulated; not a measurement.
{"formula": "Li2AgScI6", "space_group": "R3", "property": "spin–orbit splittings at the band edges", "method": {"name": "r²SCAN with spin–orbit coupling", "program": "dft", "known_error": "In our tests on 11 semiconductors with no atom heavier than tellurium, r²SCAN's split-off energies were typically 5% under the measured ones (in Carrier and Wei, arXiv:cond-mat/0403409), while its gaps are usually too narrow, and its spin splittings have had only one test against measurement (Sakano et al., arXiv:1205.3005)."}, "notes": ["The bands, and so the gap, were made self-consistent with spin–orbit coupling, with no atom moved.", "Coordinates of k are in the reciprocal axes of the conventional cell.", "The remaining notes are on the crystal's structure and ground state.", "r²SCAN+rVV10 puts Cu's and Ag's filled d levels too high, so such a compound's gap is typically 1 to 2 eV too narrow, and can close.", "With spin–orbit coupling a gap in r²SCAN+rVV10 is usually too narrow, so it needn't be nearer the real one than the gap without."], "caution": "The crystal's structure or ground state is in some doubt; see the notes after the results.", "structure": {"cell": {"a": 7.291, "c": 20.594}, "sites": [["Li", "3a", 0, 0, 0], ["Li", "3a", 0, 0, 0.4932], ["Ag", "3a", 0, 0, 0.1657], ["Sc", "3a", 0, 0, 0.8231], ["I", "9b", 0.0113, 0.3366, 0.41], ["I", "9b", 0.0206, 0.6765, 0.5748]], "relaxed_in": "r²SCAN+rVV10", "starting_structure": "a calculated one from the Alexandria database"}, "values": {"r²SCAN_gap_without_the_coupling_eV": 2.21, "r²SCAN_gap_with_the_coupling_eV": 2.1, "valence_top_at": "near k = (0.31, −0.14, 0.24)", "conduction_bottom_at": "zone-boundary point k = (0.5, 0, 0.5)", "valence_spin_splitting_meV": 49, "conduction_spin_splitting_meV": 0, "conduction_spin_splitting_coefficient_α_eV_Å": "under 0.05"}, "ground_state": {"method": "r²SCAN+rVV10", "program": "dft", "energy_above_hull_meV_per_atom": 16, "magnetic_order": "none"}, "notes_on_the_results": {"notes": ["Without the coupling, neither edge is a threefold level that lies clear of the other bands, so no split-off energy is given.", "Spins at the valence edge: the band's two branches lie 49 meV apart. The edge is a valley away from the k-points at which time reversal makes them meet, so it has no linear coefficient. Of such points the band comes nearest to the edge at the zone-boundary point k = (0, 0.5, 1), 59 meV lower, near which its branches part by 2αk, with α of 0.14 eV Å roughly along [0 3 −1], 0.09 roughly along [3 1 0], and next to nothing at right angles to both.", "Spins at the conduction edge: the band's two branches lie within 1 meV of each other. Near the zone-boundary point k = (0.5, 0, 0.5) they have no splitting that is linear in k, or one with a coefficient under 0.05 eV Å. The fit gives about 0.015, which is too small to be resolved here.", "The remaining notes are on the crystal's structure and ground state.", "The crystal's relaxation moved far from the starting structure."]}, "run_times": {"this_property": ["r²SCAN single point, 2 runs (10 atoms): 9 s (50 k-points) and 16 s (5×5×5 k-mesh) on 4 vCPUs (Intel Xeon).", "r²SCAN single point with band energies, 2 runs (10 atoms, 50 k-points): 20 s (bands at 51 k-points) and 26 s (bands at 30 k-points) on 4 vCPUs (Intel Xeon).", "r²SCAN single point with band energies (10 atoms, 50 k-points, bands at 69 k-points): 18 s on 16 vCPUs (Intel Xeon).", "r²SCAN+SOC single point with band energies (10 atoms, 50 k-points, with a search for the band edges over many further k-points): 45 s on 16 vCPUs (Intel Xeon).", "Together these used 22 vCPU-minutes."]}}